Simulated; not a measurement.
{"formula": "C28H40O2", "space_group": "P-1", "property": "orbital make-up of the electronic states", "method": {"name": "r²SCAN+rVV10, with Löwdin's projections of the states", "program": "our DFT code", "known_error": "In our tests on 61 crystals, our DFT code and VASP agreed within 0.05 eV on a centre and 1 point on a share nine times in ten, but another choice of orbitals often changes a share by 10 to 60% of itself, and typically moves a centre by 0.1 eV, or by 0.3 for an early metal's d and 0.7 for a metal's p."}, "notes": ["Our DFT code projects the states on free atoms' orbitals, made orthogonal by Löwdin's method, and our own script averages over energy, so counts and shares are approximate.", "A shell's centre is the mean energy of the middle 80% of its filled states, over all its element's atoms, and its marks are the means around their 10% and 90% points. Its count includes its share of the bonds, so a formally empty shell has one too.", "What a shell has below the lowest energy that is counted, as in the 2s bands of N, O and F, is left out, so its count can be short.", "Energies are from the valence-band top, and states are counted down to −12 eV. A shell may have gaps between its marks, so its centre is a mean and needn't be a level. Weight in a distant band can pull a mark far out, and the centre too.", "The shares of the highest filled and the lowest empty state are means over any states that are degenerate with them. Those within 0.3 eV can differ, since a flatter band nearby can outweigh that state.", "The rest of the states lies in shells that aren't named, such as most elements' outer s, or in no orbital, as between the atoms."], "caution": "The crystal's structure or ground state is in some doubt; see the notes after the results.", "values": {"filled_shells": {"C 2p": {"electrons_per_atom": 2.9, "centre_eV": -4.39, "lower_mark_eV": -8.2, "upper_mark_eV": -1.8}, "H 1s": {"electrons_per_atom": 0.7, "centre_eV": -4.59, "lower_mark_eV": -9.4, "upper_mark_eV": -2.5}, "O 2p": {"electrons_per_atom": 4.6, "centre_eV": -2.95, "lower_mark_eV": -6.4, "upper_mark_eV": -0.1}}, "shares_within_0.3_eV_of_the_valence_band_top_percent": {"O 2p": 51, "C 2p": 43, "H 1s": 3, "the rest": 3}, "shares_within_0.3_eV_of_the_conduction_band_bottom_percent": {"C 2p": 74, "O 2p": 24, "H 1s": 1, "the rest": 1}, "shares_of_the_highest_filled_state_percent": {"O 2p": 62, "C 2p": 29, "H 1s": 5, "the rest": 3}, "shares_of_the_lowest_empty_state_percent": {"C 2p": 73, "O 2p": 24, "H 1s": 1, "the rest": 1}}, "structure": {"cell": {"a": 5.952, "b": 10.063, "c": 10.193, "alpha": 81.27, "beta": 76.71, "gamma": 79.46}, "sites": [["C", "2i", -0.0076, 0.2856, 0.3052], ["C", "2i", 0.0074, 0.3807, 0.4053], ["C", "2i", 0.0575, 0.2002, 0.7821], ["C", "2i", 0.0621, 0.139, 0.3676], ["C", "2i", 0.149, 0.3159, 0.1668], ["C", "2i", 0.1552, 0.233, 0.0574], ["C", "2i", 0.2632, 0.6934, 0.7102], ["C", "2i", 0.2808, 0.4172, 0.14], ["C", "2i", 0.3067, 0.1844, 0.8077], ["C", "2i", 0.3056, 0.265, 0.9229], ["C", "2i", 0.3979, 0.0328, 0.8426], ["C", "2i", 0.4372, 0.3655, 0.9065], ["C", "2i", 0.4321, 0.4473, 0.0113], ["C", "2i", 0.4642, 0.2345, 0.6751], ["H", "2i", 0.0124, 0.6922, 0.2389], ["H", "2i", 0.0551, 0.879, 0.534], ["H", "2i", 0.048, 0.5128, 0.6295], ["H", "2i", 0.0596, 0.8454, 0.1315], ["H", "2i", 0.0637, 0.15, 0.6931], ["H", "2i", 0.0497, 0.065, 0.303], ["H", "2i", 0.1088, 0.6445, 0.4978], ["H", "2i", 0.1838, 0.37, 0.4241], ["H", "2i", 0.2407, 0.1235, 0.3842], ["H", "2i", 0.2881, 0.7587, 0.7798], ["H", "2i", 0.2884, -0.0113, 0.9332], ["H", "2i", 0.2744, 0.4772, 0.2203], ["H", "2i", 0.3165, 0.5875, 0.7481], ["H", "2i", 0.3758, 0.7156, 0.6111], ["H", "2i", 0.3957, -0.0222, 0.7584], ["H", "2i", 0.4086, 0.3415, 0.6408], ["H", "2i", 0.3533, 0.7786, 0.3159], ["H", "2i", 0.4561, 0.1741, 0.5964], ["H", "2i", 0.4224, 0.9804, 0.1437], ["H", "2i", 0.4495, 0.6143, 0.1909], ["O", "2i", 0.039, 0.1395, 0.0781]], "relaxed_in": "r²SCAN+rVV10", "starting_structure": "a measured one from the Crystallography Open Database"}, "ground_state": {"method": "r²SCAN+rVV10", "program": "our DFT code", "energy_above_hull_meV_per_atom": 113, "magnetic_order": "none"}, "notes_on_the_results": {"notes": ["The remaining notes are on the crystal's structure and ground state.", "Its volume ends 9% smaller than in the measured structure from which it began. The calculation leaves out thermal and zero-point expansion.", "In our tests on crystals of molecules, so narrow a gap in r²SCAN+rVV10 was typically 25 to 40% narrower than HSE06's, which may itself be too narrow."]}, "run_times": {"this_property": ["Our DFT code, r²SCAN+rVV10 single point with density of states (70 atoms, 45 k-points, 360-point k-mesh for the density of states): 1.9 min on 16 vCPUs (AMD EPYC)."]}}